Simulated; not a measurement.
{"formula": "Ti2MnPt2CuGa2", "space_group": "P-4m2", "property": "plasma frequency and Fermi velocity", "method": {"name": "r²SCAN", "program": "The DFT code and BoltzTraP2 26.3.1", "known_error": "In our tests on 28 metals, its plasma frequencies missed the measured ones by 13% in the median and were mostly too high, most of all in the magnets Fe and FeSn, at 1.7 and 2.6 times the measured."}, "notes": ["BoltzTraP2 interpolated the bands from 1452 irreducible k-points. The sums over the Fermi surface are at 300 K, without spin–orbit coupling. The plasma frequency is Drude's, unscreened. All electrons are taken to have one mean free path λ, which isn't calculated. Correlations that make electrons heavier are left out.", "These are the figures of the magnetic order that is given, and can change much with that order.", "The remaining notes are on the crystal's structure and ground state.", "r²SCAN can give a metal moments that are too large, or that the real one lacks, and can choose the wrong order."], "structure": {"cell": {"a": 4.321, "c": 6.21}, "sites": [["Ti", "2g", 0, 0.5, 0.2549], ["Mn", "1a", 0, 0, 0], ["Pt", "1b", 0.5, 0.5, 0], ["Pt", "1d", 0, 0, 0.5], ["Cu", "1c", 0.5, 0.5, 0.5], ["Ga", "2g", 0, 0.5, 0.7466]], "relaxed_in": "r²SCAN", "starting_structure": "a calculated one from the Open Quantum Materials Database"}, "values": {"plasma_frequency_eV": 2.17, "rms_fermi_velocity_1e5_m_per_s": 2.36, "resistivity_times_mean_free_path_1e-16_ohm_m2": 27.2, "lowest_plasma_frequency_eV": 1.87, "highest_plasma_frequency_eV": 2.3, "resistivity_times_mean_free_path_along_best_axis_1e-16_ohm_m2": 25.3, "resistivity_times_mean_free_path_along_worst_axis_1e-16_ohm_m2": 31.9}, "ground_state": {"method": "r²SCAN", "program": "dft", "energy_above_hull_meV_per_atom": 79, "magnetic_order": "antiferromagnetic"}, "notes_on_the_results": {"notes": ["The plasma frequency is 2.30 eV in the ab plane and 1.87 along c, with a root mean square of 2.17. On their own k-mesh, these sums have 0.47 states per eV and atom at the Fermi level.", "The resistivity times λ is 25.3 × 10⁻¹⁶ Ω m² in the ab plane and 31.9 along c, with a harmonic mean of 27.2."]}, "run_times": {"this_property": ["r²SCAN single point with band energies, 13 runs (16 atoms, 360 k-points, spin-polarised): from 35 s (bands at 45 k-points) to 2.7 min (bands at 320 k-points) on 16 vCPUs (AMD EPYC), summing to 22 min.", "BoltzTraP2, band interpolation and Boltzmann transport, 5 runs (16 atoms, 20 bands): from 5 s (45 irreducible k-points) to 19 s (1,452 irreducible k-points) on 4 vCPUs (AMD EPYC), summing to 45 s.", "Together these used 5.8 vCPU-hours."]}}